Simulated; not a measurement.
{"formula": "ZnScAlO4", "space_group": "Imma", "property": "elastic stiffness", "method": {"name": "r²SCAN, from the stresses under strains of about 1% with the atoms relaxed, at 0 K", "program": "dft", "known_error": "In our tests of r²SCAN on semiconductors and insulators without moments, the bulk modulus was typically 6% from the measured one (167 crystals), and the shear modulus 4%, mostly too high (57)."}, "notes": ["The constants are the independent ones, in Voigt's notation, with x along a and y in the plane of a and b.", "The first three moduli are a polycrystal's, as Hill's means of Reuss's and Voigt's bounds, and they give the sound speeds and the Debye temperature. The hydrostatic bulk modulus is a single crystal's, in the limit of zero pressure. The minimum conductivity is Cahill's estimate of what vibrations alone would carry in the same solid fully disordered, at high temperature, and isn't the crystal's.", "An elastically stable crystal can still have unstable vibrations.", "The remaining notes are on the crystal's structure and ground state.", "The gap in r²SCAN is typically 20 to 30% too narrow, by our tests."], "values": {"bulk_modulus_GPa": 181, "shear_modulus_GPa": 90.8, "young_modulus_GPa": 233, "poisson_ratio": 0.28, "elastically_stable": true, "elastic_constants_GPa": {"C11": 303, "C12": 83.7, "C13": 134, "C22": 324, "C23": 146, "C33": 273, "C44": 117, "C55": 117, "C66": 61.9}, "density_g_per_cm3": 4.49, "hydrostatic_bulk_modulus_GPa": 181, "bulk_modulus_bounds_GPa": [181, 181], "shear_modulus_bounds_GPa": [86.7, 94.9], "universal_anisotropy_index": 0.48, "bulk_over_shear_modulus": 1.99, "young_moduli_along_x_y_z_GPa": [236, 246, 174], "linear_compressibilities_along_x_y_z_per_TPa": [2.05, 1.79, 1.7], "longitudinal_sound_speed_km_per_s": 8.2, "transverse_sound_speed_km_per_s": 4.5, "mean_sound_speed_km_per_s": 5.01, "debye_temperature_K": 679, "minimum_lattice_thermal_conductivity_W_per_m_K": 2.0}, "structure": {"cell": {"a": 5.839, "b": 6.059, "c": 8.416}, "sites": [["Zn", "4e", 0, 0.25, 0.6237], ["Sc", "4a", 0, 0, 0], ["Al", "4c", 0.25, 0.25, 0.25], ["O", "8h", 0, 0.0345, 0.248], ["O", "8i", 0.2387, 0.25, 0.0226]], "relaxed_in": "r²SCAN", "starting_structure": "a calculated one from the Alexandria database"}, "ground_state": {"method": "r²SCAN", "program": "dft", "energy_above_hull_meV_per_atom": 72, "magnetic_order": "none"}, "run_times": {"this_property": ["r²SCAN relaxation in a fixed cell for the elastic constants, 7 runs (14 atoms, 5×5×5 k-mesh): from 8 s to 11 s (both of those: 4 steps) on 16 vCPUs, summing to 68 s."]}}